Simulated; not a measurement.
{"formula": "ZrIr7", "space_group": "Fm-3m", "property": "plasma frequency and Fermi velocity", "method": {"name": "r²SCAN", "program": "The DFT code and BoltzTraP2 26.3.1", "known_error": "In our tests on 28 metals, its plasma frequencies missed the measured ones by 13% in the median and were mostly too high, most of all in the magnets Fe and FeSn, at 1.7 and 2.6 times the measured."}, "notes": ["BoltzTraP2 interpolated the bands from 72 irreducible k-points. The sums over the Fermi surface are at 300 K, without spin–orbit coupling. The plasma frequency is Drude's, unscreened. All electrons are taken to have one mean free path λ, which isn't calculated. Correlations that make electrons heavier are left out."], "structure": {"cell": {"a": 7.796}, "sites": [["Zr", "4a", 0, 0, 0], ["Ir", "4b", 0.5, 0.5, 0.5], ["Ir", "24d", 0, 0.25, 0.25]], "relaxed_in": "r²SCAN", "starting_structure": "a calculated one from the Alexandria database"}, "values": {"plasma_frequency_eV": 7.2, "rms_fermi_velocity_1e5_m_per_s": 7.04, "resistivity_times_mean_free_path_1e-16_ohm_m2": 7.26}, "ground_state": {"method": "r²SCAN", "program": "dft", "energy_above_hull_meV_per_atom": 13, "magnetic_order": "none"}, "notes_on_the_results": {"notes": ["On their own k-mesh, these sums have 0.59 states per eV and atom at the Fermi level."]}, "run_times": {"this_property": ["r²SCAN single point with band energies, 2 runs (8 atoms, 7×7×7 k-mesh): 8 s (bands at 35 k-points) and 11 s (bands at 72 k-points) on 4 vCPUs (AMD EPYC).", "r²SCAN single point with band energies (8 atoms, 7×7×7 k-mesh, bands at 320 k-points): 9 s on 16 vCPUs (AMD EPYC).", "BoltzTraP2, band interpolation and Boltzmann transport, 2 runs (8 atoms, 13 bands): 17 s (35 irreducible k-points) and 17 s (72 irreducible k-points) on 4 vCPUs (Intel Xeon).", "Together these used 5.9 vCPU-minutes."]}}